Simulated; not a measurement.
{"fragment": "Si2Cl6", "formula": "Si2Cl6", "covered_by": "PF3*, 2 in the cell, or 1.8 a nm²", "face": "CoSi₂(111)", "about": "Part of a network of reactions for the thermal atomic layer deposition of CoSi2 on itself. The slab was cut from the crystal at rev-vdW-DF2's lattice (a = 5.349 Å), and is 10.7 Å thick, with its lowest 50% of atoms held and Si outermost. In rev-vdW-DF2 it had the lowest surface energy of 18 endings of 9 low-index faces that aren't polar, each in its smallest cell, at chemical potentials midway between those of the film's equilibria with its two neighbouring solids. In rev-vdW-DF2's tests of this slab with Cl, CO and an adatom, a finer k-mesh than the energies' moved an energy of adsorption by up to 0.02 eV (1.6%), a wider cell (where the site was the same) by 0.01 eV (1.2%), and more held layers by 0.09 eV (7.5%), where the percentages are of those energies' mean size.", "method": "Plane-wave PAW DFT in our DFT code. rev-vdW-DF2 made the structures and vibrations, from starts that learned potentials proposed, and r²SCAN+rVV10, optB88-vdW and RPBE are single points on those structures. optB88-vdW is close kin to rev-vdW-DF2, so their agreement shows little. RPBE has no dispersion, so it binds large fragments too weakly, to the slab and to each other. A star marks what is adsorbed. Energies are electronic, with no zero-point energy unless they say so. PET-MAD ran with D3 dispersion. The slab is Co36Si72, with its lowest 54 atoms held, in a cell of 1.12 nm² by 30 Å, with a dipole correction. Its k-mesh is 2×2 shifted for structures and 3×3 shifted for energies, which are extrapolated from a Gaussian smearing of 0.2 eV. Each energy had a search for lower electronic states. rev-vdW-DF2's also tested for a magnet, and the other methods have spin only where it found one. In a bond or a structure the slab's atoms are marked (s) and the layer's (l), and z is from the slab's highest atom under the layer alone. Atoms count as bonded within 1.22 times the sum of their covalent radii plus 0.1 Å, and hollows of different stacking aren't told apart. Wavenumbers are with the slab held still, so by the reduced mass the stretch of a bond to one of its atoms is too low, by up to about half where that atom is much the lighter. The layer is held still too, so the stretch of a heavy atom's bond to one of its light atoms can be several times too low. The layer's copies are spectators, and whatever the equation names is added to them. Every structure has that same count, which stay whole on the slab but are arranged anew, and its energy is taken against the layer alone, as its own search arranged it, which needn't be the lowest way. What is added can squeeze the spectators into the rest of a small cell, which can cost more than on a wide face at this coverage. Only a metal atom that is added, bare or in a complex, may bond to spectators, and not if one of its ligands is their like. Any other bond to one counts as another species, and so as another step. Whether such a layer would form, or last at a process's temperature, isn't tested here.", "the_layer_alone_in_rev-vdW-DF2": {"copies_by_their_bonds": {"P to 1 Co": 2}}, "known_errors": ["Against 9 binding energies of H, O and small molecules on Ru, Rh and Ir, derived from measurements, the mean absolute error was 0.33 eV (29% of the mean size) in rev-vdW-DF2, 0.49 (43%) in r²SCAN+rVV10, 0.33 (29%) in optB88-vdW and 0.29 (25%) in RPBE. In rev-vdW-DF2, all of them were too strong. RPBE's error is mostly that of NH₃ and two alkanes, which it binds too weakly or not at all. In rev-vdW-DF2, 7 differences between them of over 0.2 eV (0.61 on average) were 25% off, and 100% had the right sign. So rev-vdW-DF2 missed our pass mark (0.2 eV and 25%, with differences under 50% off and 85% right in sign). Trends between faces are barely tested. No measured case had a halogen, a precursor or a large ligand, or was on Mo or a compound.", "That check is of clean faces. Among spectators only two values were checked, water's binding among O on Ru and CO's barrier to burning among O on Rh (with 0.44 of a layer, against the measured 0.5), and the mean absolute error was 0.18 eV (20% of the mean size) in rev-vdW-DF2, 0.33 (37%) in r²SCAN+rVV10, 0.18 (21%) in optB88-vdW and 0.27 (30%) in RPBE. These are too few for a pass.", "A lower arrangement may exist. A fragment that is no step's reactant has seldom had such a start.", "Of 161 random states and tops on covered faces, a search twice as long from another seed found one lower by over 0.1 eV for 29 (18%), by 1.12 eV at most, and only a higher one for 25. It found one for 1 of the 2 that had none.", "In 14 random cases with no spin in the narrower cells, VASP's r²SCAN+rVV10 gave the saddles' heights over their two ends within 0.008 eV of this program's on average (1.0% of their mean size), and 0.04 eV at worst."], "search": "The learned potential PET-MAD relaxed 56 starts, and then 32 changes to the lowest. The starts brought the free molecule down onto the layer or into a hole in it, or took its poses from the clean face, so a lower form may lie behind a barrier. Some were set aside, as a spectator broke up (1 start); a spectator rose out of contact with the slab (1 start). Another learned potential relaxed the lowest again. DFT relaxed 3 of the proposed structures.", "reaction": "Si2Cl6(g) → Si2Cl6*", "its_energy_eV": {"covered": {"rev-vdW-DF2": -0.61, "r²SCAN+rVV10": -0.63, "optB88-vdW": -0.83, "RPBE": 0.32, "range": "1.15 eV, 192% of their mean size (0.22 eV without RPBE)", "signs": "differ, but only by RPBE's"}, "clean": {"rev-vdW-DF2": -0.49, "r²SCAN+rVV10": -0.51, "optB88-vdW": -0.65, "RPBE": 0.37}}, "rise_from_the_clean_face_eV": {"rev-vdW-DF2": -0.12, "r²SCAN+rVV10": -0.12, "optB88-vdW": -0.18, "RPBE": -0.05, "range": "0.13 eV, 111% of their mean size (0.06 eV without RPBE)", "signs": "agree"}, "in_rev-vdW-DF2": {"bonded": "it lies clear of the slab", "bonded_on_the_clean_face": "no bond to the slab", "bonds_to_the_slab_Å": "none, and the nearest contact is 3.53 Å", "own_bonds_Å": {"Cl1–Si2": 2.05, "Si2–Cl3": 2.05, "Si2–Cl4": 2.05, "Si2–Si5": 2.35, "Si5–Cl6": 2.05, "Si5–Cl7": 2.05, "Si5–Cl8": 2.05}, "bader_charge_e": -0.03, "bader_charges_e": {"Cl1": -0.73, "Si2": 2.14, "Cl3": -0.71, "Cl4": -0.73, "Si5": 2.15, "Cl6": -0.71, "Cl7": -0.73, "Cl8": -0.71}, "work_function_eV": {"the_layer_alone": 5.28, "with_it": 5.13}, "wavenumbers_cm-1": "2 12 17 18 28 33 39 65 67 115 116 124 164 166 197 198 225 328 429 557 559 572 581 589", "to_the_nearest_spectators_Å": ["Cl8–F(l) 3.39", "Cl7–F(l) 3.49"], "structure_Å": "Cl1 0.00 0.00 3.12; Si2 1.19 -1.20 4.29; Cl3 0.25 -1.52 6.08; Cl4 1.49 -3.00 3.34; Si5 3.25 -0.14 4.66; Cl6 4.10 -0.86 6.38; Cl7 4.52 -0.51 3.09; Cl8 2.96 1.88 4.82; F(l) 1.95 4.24 2.60; F(l) 7.65 0.94 2.59"}, "run_times": ["a search for a fragment's layers with the learned potential PET-MAD (144 atoms): 6,274 s on 16 vCPUs (AMD EPYC).", "anneals by molecular dynamics, and relaxations with a learned potential, and not DFT (116 atoms): 152 s on one shared H100.", "relaxations with a learned potential, and not DFT, 2 runs (116 to 124 atoms): 1 s each on one shared H100.", "rev-vdW-DF2 relaxation of a slab in our DFT code, 5 runs (116 to 124 atoms): 50 to 371 s each on 16 vCPUs (AMD EPYC).", "rev-vdW-DF2 single point on a slab in our DFT code, with a search for lower electronic states, 4 runs (116 to 124 atoms): 32 to 533 s each on 16 vCPUs (AMD EPYC, Intel Xeon).", "a search for a fragment's poses with the learned potential PET-MAD (116 atoms): 670 s on 16 vCPUs (AMD EPYC).", "a search for a fragment's poses among spectators with the learned potential PET-MAD (124 atoms): 667 s on 16 vCPUs (AMD EPYC).", "r²SCAN+rVV10 single point on a slab in our DFT code, with a search for lower electronic states, 2 runs (116 to 124 atoms): 319 to 388 s each on 16 vCPUs (AMD EPYC, Intel Xeon).", "optB88-vdW single point on a slab in our DFT code, with a search for lower electronic states, 2 runs (116 to 124 atoms): 61 to 150 s each on 16 vCPUs (AMD EPYC, Intel Xeon).", "RPBE single point on a slab in our DFT code, with a search for lower electronic states, 2 runs (116 to 124 atoms): 74 to 117 s each on 16 vCPUs (AMD EPYC, Intel Xeon).", "rev-vdW-DF2 force constants of an adsorbate by finite differences in our DFT code, 2 runs (124 atoms): 499 to 617 s each on 16 vCPUs (AMD EPYC, Intel Xeon)."]}